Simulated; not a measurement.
{"formula": "Pt5Al3", "space_group": "Pbam", "property": "lattice thermal conductivity", "of": {"temperature_K": 600}, "method": {"name": "the phonons' Boltzmann equation with three-phonon, four-phonon and isotope scattering but none by electrons, and wave-like tunnelling between branches, on forces from r²SCAN", "program": "The DFT code, phono3py 4.13 and FourPhonon 1.3, with our own scripts for the force constants", "known_error": "In our tests near 300 K, some in PBEsol, crystals that were too anharmonic for this method or had imaginary modes came out at 0.3 to 4 times the measured value."}, "notes": ["In r²SCAN the crystal has no gap, or one of under 0.1 eV. Heat that electrons carry, which is most of a good metal's, is left out, and so is their scattering of phonons. In our test, InAs, InSb and black phosphorus, whose calculated gaps are under 0.1 eV, came within 13% of their measured conductivities. Cu, TiC and θ-TaN came within 15% of the lattice's part in published calculations that have that scattering, but W was 4 times as high. Al was about 2 to 3.5 times as high as published even without it. TiN, HfN, TaC and NbC, which were checked for their high values, were 4 to 9 times as high as published lattice parts.", "The supercells' electrons are smeared by 0.2 eV, which weakens any anomaly that comes from the Fermi surface.", "Wavevectors q are in the reciprocal axes of the conventional cell.", "The values leave out spin–orbit coupling."], "caution": "Some of these results are doubtful; see the notes after them.", "structure": {"cell": {"a": 5.423, "b": 10.797, "c": 3.97}, "sites": [["Pt", "2a", 0, 0, 0], ["Pt", "4g", 0.0692, 0.2686, 0], ["Pt", "4h", 0.2076, 0.6073, 0.5], ["Al", "2c", 0, 0.5, 0], ["Al", "4h", 0.1834, 0.8606, 0.5]], "relaxed_in": "r²SCAN", "starting_structure": "a calculated one from the Materials Project"}, "values": {"conductivity_W_per_m_K": null}, "ground_state": {"method": "r²SCAN", "program": "dft", "energy_above_hull_meV_per_atom": 0, "magnetic_order": "none"}, "notes_on_the_results": {"notes": ["The conductivity isn't settled, since at 600 K the calculated widths of its phonons are on average 8.4% of their frequencies, and we trust this perturbation theory only up to 8%. The fitted force constants give no imaginary phonon.", "The solution itself came to 1.08 W/(m K), as a mean over directions. That and the figures below may be far off, and count as no values. In our tests, crystals that were too anharmonic mostly came out at 0.4 to 0.9 times their measured conductivities, but CuI at 4 times. The force constants were fitted to the forces in 86 randomly displaced supercells, without the long-range forces of Born charges, which need a gap.", "By direction, the solution came to 1.12 W/(m K) along a, 0.88 along b and 1.24 along c.", "The heat capacity is 2.80 MJ/(m³ K). In displacements as large as classical thermal motion's, the cubic forces are 26% of the harmonic ones. The strongest bonds set that figure, which says little of a loosely held atom. Over all the modes, most of which carry little heat, the phonons' widths are on average 8.4% of their frequencies. Four-phonon collisions make 18% of the scattering of those that carry the heat.", "Half of the heat is carried by phonons below 45 cm⁻¹, and nine tenths below 127, in a spectrum that reaches 366. Half is carried by free paths of over 4.6 nm, in modes that hold 1.1% of the heat capacity. Half is carried by phonons that are faster than 1.8 km/s, and half by those that live longer than 2.2 ps. These medians follow whichever modes still carry the heat, so more scattering can raise them.", "By frequency, 43% of the heat is carried below 40 cm⁻¹, and from there, in steps of 20 cm⁻¹, the shares are 19, 12, 8, 5, 5 and 3%, with 4% above 160. By branch, counted from the lowest at each wavevector, the first 6 carry 20, 15, 17, 7, 2 and 4%, and the other 42 together 35%.", "These are the 8 modes with the largest shares of the heat on this mesh of 495 wavevectors, each with its number of equivalent wavevectors, its frequency, speed and lifetime, and their joint share: branch 3 at q = (0, 0, 1/11), ×2, 34 cm⁻¹, 4.3 km/s, 14 ps, 5.2%; branch 3 at q = (0, 1/5, 0), ×2, 27 cm⁻¹, 4.2 km/s, 15 ps, 3.8%; branch 3 at q = (1/9, 0, 0), ×2, 31 cm⁻¹, 4.1 km/s, 8.2 ps, 2.4%; branch 4 at q = (0, 1/5, 1/11), ×4, 44 cm⁻¹, 4.0 km/s, 4.7 ps, 2.2%; branch 3 at q = (1/9, 1/5, 0), ×4, 39 cm⁻¹, 3.6 km/s, 5.7 ps, 2.1%; branch 4 at q = (1/9, 0, 1/11), ×4, 48 cm⁻¹, 4.1 km/s, 3.6 ps, 1.8%; branch 1 at q = (1/9, 1/5, 0), ×4, 22 cm⁻¹, 2.2 km/s, 13 ps, 1.8%; branch 1 at q = (0, 1/5, 1/11), ×4, 20 cm⁻¹, 2.0 km/s, 14 ps, 1.8%. The modes nearest Γ also stand for the longer waves that the mesh misses, so their shares, and those of the lowest frequencies, depend on the mesh. The four-phonon rates are sampled at random, so the lifetime and share of a mode that is scattered mostly that way can be far off.", "It would be 19% higher without four-phonon scattering, the same with one isotope of each element, and 1% lower by relaxation times, which treat every collision as resisting the flow. Tunnelling between modes gives 28% of it, or 0.30 W/(m K), which is left out of the shares of the heat above. Tunnelling isn't calculated again for any figure in grains, with one isotope or without four-phonon scattering. Our own correction for the longest sound waves, which phono3py's mesh samples poorly, gives 10% of the conductivity. In grains of 100 nm, whose walls scatter every phonon, it is 0.98 W/(m K), or 91% as much.", "At 600 K its phonons are strongly damped. Heat then also shifts their frequencies, which is left out, and can change the value by a third or more.", "A separate calculation of its harmonic spectrum, by frozen waves, found no imaginary mode at its own wavevectors."]}, "run_times": {"this_property": ["Drawing of randomly displaced supercells: 1 s on 4 vCPUs (AMD EPYC).", "r²SCAN single point, 90 runs: from 23 s (48 atoms, 36 k-points) to 1.7 min (80 atoms, 36 k-points) on 16 vCPUs (AMD EPYC), summing to 82 min.", "phono3py and FourPhonon, phonon Boltzmann transport with three-phonon scattering and randomly sampled four-phonon processes, after a fit of force constants to given forces (16 atoms, 495 three-phonon q-points): 3.6 min on 16 vCPUs (AMD EPYC).", "Together these used 23 vCPU-hours."]}}